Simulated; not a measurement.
{"formula": "C11H9F2N5OS", "space_group": "P-1", "property": "refractive index and optical absorption", "method": {"name": "r²SCAN+rVV10 by independent particles, moved to HSE06's gap, without excitons, local fields, phonons or spin–orbit coupling", "program": "dft", "known_error": "In our tests on three crystals of molecules or rare-gas atoms the refractive index was 6 to 9% too high, partly because their relaxed cells are denser than the measured ones."}, "notes": ["Local fields, which are strong in a molecule or a molecular ion, would lower the index most along its bonds, and can halve the birefringence, though they hardly changed a carbonate's.", "The onsets rest on HSE06's gap, which is too narrow in such crystals, and leave out excitons, which lower a real edge and so take back much of that error, or reverse it. In our two tests, that gap lay 0.3 and 0.4 eV above the measured edge of absorption.", "Coordinates of k are in the reciprocal axes of the conventional cell."], "caution": "The crystal's structure or ground state is in some doubt; see the notes after the results.", "structure": {"cell": {"a": 7.837, "b": 8.25, "c": 9.718, "alpha": 103.53, "beta": 98.15, "gamma": 100}, "sites": [["C", "2i", 0.0129, 0.0859, 0.2527], ["C", "2i", 0.0614, 0.0856, 0.7427], ["C", "2i", 0.0777, 0.75, 0.9208], ["C", "2i", 0.1933, 0.642, 0.4966], ["C", "2i", 0.2086, 0.1504, 0.861], ["C", "2i", 0.239, 0.818, 0.5158], ["C", "2i", 0.2945, 0.5637, 0.5786], ["C", "2i", 0.3269, 0.3205, 0.8995], ["C", "2i", 0.3852, 0.9125, 0.6209], ["C", "2i", 0.4391, 0.6643, 0.6803], ["C", "2i", 0.486, 0.8401, 0.7072], ["H", "2i", 0.0839, 0.4839, 0.1154], ["H", "2i", 0.0802, 0.5683, 0.4153], ["H", "2i", 0.1443, 0.3595, 0.2311], ["H", "2i", 0.2027, 0.0284, 0.4378], ["H", "2i", 0.2528, 0.4216, 0.9211], ["H", "2i", 0.2631, 0.4267, 0.5625], ["H", "2i", 0.3919, 0.3368, 0.8101], ["H", "2i", 0.4271, 0.3353, 0.9937], ["H", "2i", 0.4047, 0.0827, 0.2087], ["O", "2i", 0.1401, 0.1905, 0.3357], ["N", "2i", 0.003, 0.8272, 0.3417], ["N", "2i", 0.0566, 0.3774, 0.1516], ["N", "2i", 0.0928, 0.893, 0.8669], ["N", "2i", 0.1489, 0.904, 0.4329], ["N", "2i", 0.2258, 0.0391, 0.9349], ["S", "2i", 0.2203, 0.7442, 0.0638], ["F", "2i", 0.4294, 0.0818, 0.6345], ["F", "2i", 0.4583, 0.4129, 0.2447]], "relaxed_in": "r²SCAN+rVV10", "starting_structure": "a measured one from the Crystallography Open Database"}, "values": {"refractive_index_at_long_wavelengths": 1.95, "electronic_permittivity": 3.79, "refractive_index_at_589_nm": 2.19, "refractive_index_at_589_nm_by_polarisation": {"at 39° from a": 1.59, "at 41° from b": 1.94, "at 46° from c": 2.83}, "birefringence_at_long_wavelengths": 0.812, "birefringence_at_589_nm": 1.239, "abbe_number": null, "onset_of_direct_absorption_at_1_per_μm_eV": 2.59, "onset_above_band_gap_eV": 0.02, "onset_of_direct_absorption_at_10_per_μm_eV": 2.65, "direct_absorption_at_589_nm_per_μm": 0, "efficiency_of_an_ideal_solar_cell_0.5_μm_thick_by_direct_absorption_percent": 10.1}, "ground_state": {"method": "r²SCAN+rVV10", "program": "dft", "energy_above_hull_meV_per_atom": 320, "magnetic_order": "none"}, "notes_on_the_results": {"notes": ["Every transition is moved up by 0.73 eV, which makes the least direct gap 2.57 eV, as in HSE06. That is also its band gap.", "The transition across r²SCAN+rVV10's least direct gap, at the zone-boundary point k = (0.5, 0, −0.5), is forbidden or nearly so: its Kane energy 2|p|²/m is under 0.01 eV. The first transition at that point whose mean Kane energy is 1 eV or more lies 2.49 eV higher. But absorption is strong just above that gap, so the transition across the least direct gap doesn't describe the edge.", "Some polarisation reaches 1 per μm at 2.58 eV, and at 2.68 eV all of them do, a spread of 0.10 eV. The first polarisation lies at 35° from b and the last at 53° from b, 85° apart.", "Up to 10 eV, the mean ε₂, smoothed by 0.1 eV, has 7 peaks, of which the lowest in energy and the most prominent are 6.8 at 2.8 eV, 2.5 at 4.6 eV, 3.7 at 6.8 eV and 2.2 at 8.8 eV.", "The mean index rises by 0.5731 from 656 to 486 nm, for an Abbe number of 2.1, which doesn't count, since the crystal absorbs at or near those wavelengths.", "Sunlight (AM1.5G) offers 5.4 mA/cm² above the band gap of 2.57 eV, of which a film 500 nm thick on a mirror, with no reflection at its front, absorbs 4.8. With only the radiative loss of a perfect absorber with that gap, a film's efficiency would be 10.1%.", "The remaining notes are on the crystal's structure and ground state.", "In our tests on crystals of molecules, so narrow a gap in r²SCAN+rVV10 was typically 25 to 40% narrower than HSE06's, which may itself be too narrow."]}, "run_times": {"this_property": ["HSE06 single point with band energies (58 atoms, 18 k-points, bands at 8 k-points): 46 s on 32 vCPUs (Intel Xeon).", "r²SCAN+rVV10 single point with independent-particle optics (58 atoms, 36 k-points, 246 bands, k·p interpolation between the k-points): 99 s on 16 vCPUs (Intel Xeon).", "r²SCAN+rVV10 single point with independent-particle optics (58 atoms, 36 k-points, 1 k-point for the optics, 76 empty bands): 23 s on 16 vCPUs (AMD EPYC).", "Together these used 57 vCPU-minutes."]}}